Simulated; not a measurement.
{"formula": "Na2ScNpTe4", "space_group": "P2/m", "property": "refractive index and optical absorption", "method": {"name": "r²SCAN+rVV10 by independent particles, moved to HSE06's gap, without excitons, local fields, phonons or spin–orbit coupling", "program": "dft", "known_error": "In our test on PbTe, whose gap spin–orbit coupling nearly closes, this method falsely made it a solar cell of 28% efficiency."}, "notes": ["In a magnet one shift for all transitions is crude, and those within an ion's own shell, which colour many such crystals, are missing. With Np, spin–orbit coupling could lower the edge by anything from almost nothing to about 1.2 eV, and no value from this spectrum is corrected for that. If p, d or f levels of Np and Te form a band edge, spin–orbit coupling mixes them, which can brighten a weak or forbidden transition, though not one that parity forbids, and can shrink the spread between polarisations. r²SCAN+rVV10 misplaces the f levels of Np, so the transitions from or to them are unreliable.", "Spin–orbit coupling, which is left out, splits a partly filled f shell, and may change the gap and this spectrum markedly.", "The onsets share the error of HSE06's gap. We have no test on such magnets, and in our tests on four magnetic dioxides of actinides HSE06 missed the measured gap by 0.3 eV on average.", "The remaining notes are on the crystal's structure and ground state.", "A partly filled 5f shell has several states in r²SCAN, and a calculation can end in one that is up to 0.1 eV per atom above the lowest, with another gap and another ranking of the magnetic orders.", "The ground state's moments on neptunium are the spins alone, without the orbital moments that spin–orbit coupling brings. The real moments on neptunium, and their order, may be quite different, or they may vanish.", "The ground state's two gaps alone don't show whether spin–orbit coupling has inverted the bands.", "With moments on an open 5f shell, the gap in r²SCAN+rVV10 was typically one to two thirds of HSE06's in our tests, both without spin–orbit coupling, which may narrow them.", "With spin–orbit coupling a gap in r²SCAN+rVV10 is usually too narrow, unless the bands are inverted, so it needn't be nearer the real one than the gap without.", "r²SCAN+rVV10 can choose the wrong magnetic order, or give one to a crystal that really has none."], "caution": "Some of these results are doubtful; see the notes after them.", "values": {"refractive_index_at_long_wavelengths": 2.73, "electronic_permittivity": 7.47, "refractive_index_at_589_nm": 3.41, "refractive_index_at_589_nm_by_polarisation": {"nearly perpendicular to the ab plane": 2.81, "along b": 3.62, "at 4° from a": 3.73}, "birefringence_at_long_wavelengths": 0.305, "birefringence_at_589_nm": 0.921, "abbe_number": null, "onset_of_direct_absorption_at_1_per_μm_eV": 1.79, "onset_above_band_gap_eV": 0.34, "onset_of_direct_absorption_at_10_per_μm_eV": 2.12, "direct_absorption_at_589_nm_per_μm": 9.1, "efficiency_of_an_ideal_solar_cell_0.5_μm_thick_by_direct_absorption_percent": 23.0}, "structure": {"cell": {"a": 7.57, "b": 4.369, "c": 7.824, "beta": 108.81}, "sites": [["Na", "1a", 0, 0, 0], ["Na", "1e", 0.5, 0.5, 0], ["Sc", "1f", 0, 0.5, 0.5], ["Np", "1g", 0.5, 0, 0.5], ["Te", "2m", 0.2279, 0, 0.7279], ["Te", "2n", 0.2386, 0.5, 0.2636]], "relaxed_in": "r²SCAN+rVV10", "starting_structure": "a calculated one from the Alexandria database"}, "ground_state": {"method": "r²SCAN+rVV10", "program": "dft", "energy_above_hull_meV_per_atom": 17, "magnetic_order": "antiferromagnetic"}, "notes_on_the_results": {"notes": ["Spin–orbit coupling takes much of r²SCAN+rVV10's gap, so this spectrum, which lacks it, may be far from the real one.", "Every transition is moved up by 0.65 eV, which makes the least direct gap 1.45 eV, as in HSE06. That is also its band gap.", "The transition across r²SCAN+rVV10's least direct gap is weak: its Kane energy 2|p|²/m is 0.01 eV, as a mean over polarisations. The first transition at that point whose mean Kane energy is 1 eV or more lies 1.81 eV higher.", "Direct absorption that is under 1 per μm, but can still matter in a thick piece, begins at the least direct gap of 1.45 eV.", "Some polarisation reaches 1 per μm at 1.74 eV, and at 1.96 eV all of them do, a spread of 0.22 eV. The first polarisation lies along b and the last at 7° from c, 90° apart.", "Up to 8 eV, the mean ε₂, smoothed by 0.1 eV, has peaks of 4.4 at 2.3 eV, 9.4 at 3.2 eV and 7.8 at 7.1 eV.", "Light of 589 nm lies above the direct gap, so the index there is the real part of a complex one, which we haven't tested and which can change fast with the wavelength. The mean index doesn't rise from 656 nm to 486, where it is 3.26 and 3.07, so it has no Abbe number.", "Sunlight (AM1.5G) offers 31.0 mA/cm² above the band gap of 1.45 eV, of which a film 500 nm thick on a mirror, with no reflection at its front, absorbs 21.9. With only the radiative loss of a perfect absorber with that gap, a film's efficiency would be 23.0%."]}, "run_times": {"this_property": ["HSE06 single point with band energies (16 atoms, 24 k-points, bands at 4 k-points, spin-polarised): 25 min on 16 vCPUs (Intel Xeon).", "HSE06 single point with band energies (16 atoms, 24 k-points, bands at 4 k-points, spin-polarised): 7.7 min on 32 vCPUs (Intel Xeon).", "PBEsol+U single point, 3 runs (16 atoms, 6 k-points, spin-polarised): 22 s to 4.2 min each on 4 vCPUs (Intel Xeon), summing to 5.5 min.", "PBEsol+U search for the lowest filling of the orbitals (16 atoms, 6 k-points, spin-polarised, light settings): 37 s on 4 vCPUs (Intel Xeon).", "r²SCAN+rVV10 single point with independent-particle optics, 2 runs (16 atoms, 96 k-points, spin-polarised): 80 s (1 k-point for the optics, 60 empty bands) and 23 min (120 empty bands, k·p interpolation between the k-points) on 16 vCPUs (Intel Xeon).", "Together these used 18 vCPU-hours."]}}